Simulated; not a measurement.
{"material": "amorphous P₀.₆Si₀.₄O₂.₃ on GaN", "family": "amorphous insulators on GaN and silicon carbide", "design": {"channel": "GaN", "host": "P", "guest": "Si", "share": 0.4, "nitrogen": 0}, "what": "one cell of amorphous P₀.₆Si₀.₄O₂.₃", "formula": "O76P20Si13", "method": "Quenched from the melt with the learned potential PET-MAD, which also gave the vibrations, and relaxed with its cell in r²SCAN (our DFT code). The gap with vibrations is from one snapshot, so its difference from the gap at rest is noisy. A gap is at Γ. It passes over one filled level for every 20 anions, and up to as many empty ones that are spread over fewer than ten atoms. The optical permittivity is from r²SCAN in VASP.", "check_against_measurements": {"summary": "Barriers for holes were compared with 18 photoemission values from three groups, mostly of simple oxides on GaN. A change of insulator within one group's values was 0.63 eV off, against 1.03 eV for predicting no change, but among the metal oxides alone it was hardly better than predicting no change. Barriers for electrons failed the same check (1.6 eV off, no better than no change), and oxynitrides, the interface's own dipole and the other properties are unchecked.", "properties": {"barrier for holes": {"bar": "missed, with an error in a change of 0.63 eV, where 0.5 was allowed and predicting no change gives 1.03", "least_change_taken_as_resolved": "0.65 eV"}}, "failed": {"barrier for electrons": "an error in a change of 1.63 eV, against a bar of 0.50 and 1.60 for predicting no change"}}, "known_limit": "Against 12 measured cases on GaN and SiC, ten of this method's conduction edges were within about 0.8 eV, as often high as low. MgO's was about 3 eV too low, and that of an oxide of Al and Ti 1.5 eV too high. So a change in the barrier for electrons between insulators was no better than predicting none.", "caveats": ["By our own rule, a cell is partly crystallised if its cations' strongest Bragg peak is over half a perfect crystal's. Glassy ones have 0.15 to 0.4 of it, and some lie between.", "The hybrid's gaps of these glasses can miss those of real films by about 2 eV either way. Silica's is 9.9 eV against a measured 8.9 (Afanas'ev and Stesmans, 2000), and MgO's barriers on GaN are 2.3 eV for holes and 0.1 for electrons, against a measured 1.2 and 2.8 (Supardan and colleagues, 2019)."], "quench_ps": 13.8, "partly_crystallised": false, "density_g_cm3": 2.035, "optical_permittivity_zz": 2.016, "gap_ev": {"r2scan": 5.625, "hse06": 6.729, "dielectric_dependent_pbe0": 10.083, "dielectric_dependent_pbe0_with_vibrations": 9.756}, "cations": {"P": {"anions_around": 4.0, "median_bond_angstrom": 1.563}, "Si": {"anions_around": 4.231, "median_bond_angstrom": 1.64}}, "largest_force_left_ev_angstrom": 0.024, "structure_from_learned_potential": {"lattice_angstrom": [[12.184, 0.0, 0.0], [0.0, 12.184, 0.0], [0.0, 0.0, 12.184]], "sites_fractional": [["P", 0.3503, 0.8778, 0.1205], ["O", 0.3224, 0.4836, 0.654], ["P", 0.2169, 0.1523, 0.3898], ["O", 0.0545, 0.592, 0.5377], ["O", 0.6587, 0.2503, 0.7032], ["O", 0.6512, 0.6141, 0.7584], ["O", 0.7992, 0.7418, 0.6842], ["O", 0.1535, 0.4913, 0.3808], ["O", 0.3116, 0.577, 0.485], ["P", 0.7224, 0.7224, 0.7721], ["O", 0.1916, 0.1465, 0.5129], ["O", 0.4282, 0.9197, 0.4422], ["O", 0.3439, 0.4482, 0.3322], ["O", 0.4066, 0.0963, 0.9834], ["P", 0.2699, 0.5528, 0.3699], ["Si", 0.3489, 0.6239, 0.6105], ["O", 0.1469, 0.3687, 0.0055], ["O", 0.389, 0.8122, 0.7897], ["P", 0.7763, 0.6702, 0.0122], ["P", 0.8524, 0.0549, 0.8943], ["O", 0.6549, 0.0311, 0.7259], ["O", 0.992, 0.3965, 0.7215], ["O", 0.6949, 0.5912, 0.0455], ["O", 0.844, 0.9177, 0.207], ["O", 0.0648, 0.2381, 0.1529], ["O", 0.5646, 0.44, 0.7255], ["O", 0.1158, 0.1235, 0.3211], ["P", 0.8129, 0.0297, 0.27], ["O", 0.4694, 0.8898, 0.099], ["O", 0.013, 0.0359, 0.517], ["O", 0.2372, 0.1717, 0.0391], ["O", 0.9687, 0.2763, 0.3483], ["O", 0.2694, 0.6385, 0.2877], ["O", 0.2621, 0.6656, 0.7105], ["Si", 0.5959, 0.9913, 0.1729], ["Si", 0.1762, 0.2749, 0.09], ["Si", 0.6695, 0.1483, 0.7839], ["O", 0.4639, 0.5737, 0.8507], ["O", 0.5213, 0.8998, 0.6361], ["O", 0.7827, 0.7248, 0.2722], ["O", 0.076, 0.2105, 0.8579], ["Si", 0.2657, 0.061, 0.966], ["O", 0.2542, 0.3384, 0.1821], ["P", 0.0379, 0.1051, 0.8992], ["O", 0.7774, 0.705, 0.8881], ["O", 0.6367, 0.8144, 0.7967], ["O", 0.7812, 0.9648, 0.9258], ["O", 0.5768, 0.1586, 0.8825], ["O", 0.7968, 0.3473, 0.424], ["Si", 0.3998, 0.9776, 0.3297], ["P", 0.5316, 0.5626, 0.7532], ["O", 0.6459, 0.8697, 0.2014], ["O", 0.3253, 0.9042, 0.2443], ["Si", 0.1672, 0.4833, 0.9472], ["P", 0.8874, 0.3779, 0.3355], ["O", 0.9533, 0.4763, 0.3918], ["O", 0.3641, 0.3233, 0.7868], ["Si", 0.6422, 0.3674, 0.648], ["Si", 0.5786, 0.9242, 0.7516], ["O", 0.4355, 0.2729, 0.267], ["P", 0.0836, 0.1034, 0.5838], ["O", 0.3123, 0.0792, 0.3604], ["O", 0.6073, 0.3584, 0.5154], ["Si", 0.2435, 0.9775, 0.7263], ["O", 0.2751, 0.951, 0.0496], ["O", 0.515, 0.9661, 0.8658], ["O", 0.2519, 0.273, 0.3734], ["O", 0.2463, 0.5583, 0.0255], ["Si", 0.009, 0.1859, 0.2589], ["P", 0.7111, 0.4324, 0.4806], ["O", 0.1236, 0.0284, 0.9487], ["O", 0.0316, 0.2141, 0.6244], ["P", 0.3333, 0.3316, 0.2809], ["O", 0.3669, 0.754, 0.5608], ["O", 0.216, 0.4684, 0.8256], ["O", 0.9581, 0.034, 0.8174], ["P", 0.2778, 0.7649, 0.7878], ["P", 0.0563, 0.4963, 0.4684], ["O", 0.8526, 0.3988, 0.2242], ["P", 0.7623, 0.8144, 0.1976], ["P", 0.286, 0.4015, 0.7413], ["P", 0.0087, 0.667, 0.9645], ["O", 0.3223, 0.9674, 0.6207], ["O", 0.4818, 0.6105, 0.6448], ["O", 0.1922, 0.8563, 0.7529], ["O", 0.7071, 0.0681, 0.2077], ["P", 0.519, 0.0638, 0.9456], ["O", 0.2361, 0.729, 0.9017], ["O", 0.0714, 0.38, 0.5254], ["Si", 0.2246, 0.6885, 0.0274], ["O", 0.0941, 0.7062, 0.0567], ["O", 0.1913, 0.3279, 0.6783], ["O", 0.7911, 0.1546, 0.84], ["O", 0.9945, 0.7446, 0.8755], ["P", 0.0668, 0.3384, 0.6509], ["O", 0.8048, 0.0245, 0.3885], ["O", 0.7742, 0.7875, 0.0699], ["O", 0.9325, 0.1106, 0.9836], ["O", 0.6952, 0.5318, 0.4179], ["O", 0.3064, 0.7597, 0.1039], ["O", 0.5913, 0.0445, 0.0475], ["O", 0.141, 0.0556, 0.6851], ["Si", 0.4088, 0.8772, 0.569], ["O", 0.2899, 0.0378, 0.8339], ["O", 0.5032, 0.0254, 0.2635], ["O", 0.052, 0.5494, 0.9331], ["O", 0.7534, 0.4348, 0.6057], ["O", 0.9013, 0.6353, 0.0319], ["O", 0.9116, 0.1038, 0.2257]]}, "structure_after_r2scan": {"lattice_angstrom": [[12.09, -0.427, -0.017], [-0.427, 12.254, -0.229], [-0.017, -0.229, 12.137]], "sites_fractional": [["P", 0.3378, 0.8874, 0.1178], ["O", 0.3235, 0.4869, 0.6586], ["P", 0.2252, 0.1495, 0.3922], ["O", 0.0682, 0.5783, 0.5338], ["O", 0.6741, 0.2787, 0.7285], ["O", 0.6596, 0.6418, 0.7588], ["O", 0.8049, 0.7804, 0.6818], ["O", 0.1647, 0.4737, 0.3781], ["O", 0.3194, 0.5716, 0.4871], ["P", 0.7283, 0.7567, 0.7699], ["O", 0.1954, 0.1427, 0.5149], ["O", 0.4238, 0.9184, 0.4392], ["O", 0.3599, 0.4472, 0.3346], ["O", 0.4012, 0.1038, 0.9835], ["P", 0.2815, 0.5447, 0.3697], ["Si", 0.3537, 0.626, 0.6119], ["O", 0.1476, 0.3611, 0.0128], ["O", 0.388, 0.8232, 0.7829], ["P", 0.7743, 0.6887, 0.9984], ["P", 0.847, 0.0733, 0.9094], ["O", 0.659, 0.0574, 0.7319], ["O", 0.9928, 0.3797, 0.7191], ["O", 0.6755, 0.6174, 0.0116], ["O", 0.82, 0.9, 0.2568], ["O", 0.0689, 0.2319, 0.1644], ["O", 0.5738, 0.4606, 0.7267], ["O", 0.1252, 0.112, 0.3194], ["P", 0.8041, 0.0273, 0.2806], ["O", 0.4586, 0.9047, 0.0942], ["O", 0.0123, 0.0233, 0.5013], ["O", 0.2309, 0.1685, 0.0393], ["O", 0.9712, 0.2512, 0.3602], ["O", 0.2803, 0.6287, 0.2893], ["O", 0.2609, 0.6644, 0.7065], ["Si", 0.5871, 0.9846, 0.1621], ["Si", 0.1779, 0.2709, 0.0954], ["Si", 0.6751, 0.1727, 0.7993], ["O", 0.4696, 0.59, 0.8508], ["O", 0.521, 0.9205, 0.6336], ["O", 0.7221, 0.7091, 0.2684], ["O", 0.0912, 0.2033, 0.8495], ["Si", 0.2599, 0.061, 0.9618], ["O", 0.2652, 0.336, 0.1839], ["P", 0.039, 0.1045, 0.8949], ["O", 0.7855, 0.7526, 0.888], ["O", 0.6385, 0.8405, 0.7915], ["O", 0.7688, 0.9874, 0.9462], ["O", 0.5763, 0.1778, 0.8923], ["O", 0.8049, 0.3269, 0.4413], ["Si", 0.4014, 0.9816, 0.3318], ["P", 0.5389, 0.5806, 0.754], ["O", 0.6321, 0.8612, 0.1697], ["O", 0.3154, 0.9169, 0.2414], ["Si", 0.1605, 0.4727, 0.9509], ["P", 0.8904, 0.3459, 0.3437], ["O", 0.9633, 0.4533, 0.3867], ["O", 0.3676, 0.3347, 0.789], ["Si", 0.6518, 0.3826, 0.659], ["Si", 0.5799, 0.9458, 0.7502], ["O", 0.4435, 0.2709, 0.2672], ["P", 0.0819, 0.0912, 0.5765], ["O", 0.3239, 0.0839, 0.3685], ["O", 0.6138, 0.346, 0.5294], ["Si", 0.2357, 0.9725, 0.7208], ["O", 0.265, 0.9519, 0.0437], ["O", 0.5124, 0.9824, 0.8637], ["O", 0.2602, 0.271, 0.3751], ["O", 0.237, 0.5627, 0.0247], ["Si", 0.0141, 0.1677, 0.2645], ["P", 0.7196, 0.4164, 0.4823], ["O", 0.1153, 0.0223, 0.9394], ["O", 0.0318, 0.1992, 0.6208], ["P", 0.3447, 0.3292, 0.2825], ["O", 0.3728, 0.7542, 0.5612], ["O", 0.2121, 0.4627, 0.8293], ["O", 0.9405, 0.04, 0.8212], ["P", 0.2764, 0.7674, 0.7831], ["P", 0.0669, 0.4795, 0.4654], ["O", 0.8487, 0.3503, 0.2325], ["P", 0.7384, 0.8046, 0.2033], ["P", 0.2872, 0.4039, 0.7436], ["P", 0.0021, 0.6412, 0.9441], ["O", 0.3155, 0.9629, 0.6158], ["O", 0.488, 0.6202, 0.6453], ["O", 0.1872, 0.8489, 0.7507], ["O", 0.7109, 0.0527, 0.2], ["P", 0.5156, 0.0787, 0.9485], ["O", 0.2411, 0.7309, 0.8984], ["O", 0.0763, 0.3669, 0.5241], ["Si", 0.2157, 0.6898, 0.0198], ["O", 0.0824, 0.701, 0.0368], ["O", 0.194, 0.3225, 0.6769], ["O", 0.7946, 0.1756, 0.8629], ["O", 0.0028, 0.6941, 0.8395], ["P", 0.069, 0.3254, 0.6482], ["O", 0.7914, 0.0617, 0.3952], ["O", 0.7991, 0.7863, 0.0867], ["O", 0.944, 0.1251, 0.9892], ["O", 0.7048, 0.4991, 0.4033], ["O", 0.2924, 0.7668, 0.1049], ["O", 0.5849, 0.0602, 0.0507], ["O", 0.1315, 0.0404, 0.6778], ["Si", 0.4076, 0.8812, 0.5673], ["O", 0.2847, 0.0392, 0.8288], ["O", 0.5106, 0.0216, 0.2673], ["O", 0.0378, 0.5202, 0.9425], ["O", 0.7625, 0.4489, 0.6057], ["O", 0.8864, 0.6282, 0.0045], ["O", 0.9183, 0.0766, 0.2277]]}, "run_times": ["r²SCAN and HSE06 on the channel's crystal in our DFT code (4 atoms): 11 s on 16 vCPUs (Intel Xeon).", "melt, quench and vibrations of the glass with PET-MAD, 6 runs (109 atoms): 1,825 to 2,871 s each on 4 vCPUs (AMD EPYC).", "r²SCAN relaxation of the glass in our DFT code, 5 runs (109 atoms): 256 to 738 s each on 16 vCPUs (Intel Xeon).", "levels of the glass in our DFT code, once with HSE06 and twice with dielectric-dependent PBE0, 5 runs (109 atoms): 315 to 502 s each on 16 vCPUs (Intel Xeon).", "r²SCAN relaxation of the glass in our DFT code, with no result: 1,311 s on 16 vCPUs (Intel Xeon).", "melt and quench of the insulator on the channel with PET-MAD, 10 runs (299 atoms): 654 to 2,004 s each on 16 vCPUs (AMD EPYC, Intel Xeon).", "r²SCAN relaxation of the stack in our DFT code, 10 runs (389 atoms): 592 to 1,245 s each on 16 vCPUs (Intel Xeon)."]}